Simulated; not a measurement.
{"formula": "Zr6AgSb2", "space_group": "P-62m", "property": "Bader charges", "method": {"name": "r²SCAN, with Bader's analysis of the density", "program": "our DFT code", "known_error": "In our tests on over 100 crystals, our DFT code's and VASP's mean charges of an element differed by 0.01 e in the median, and by about 0.3 e at most, in perchlorates, where our DFT code's match a calculation with all the electrons."}, "notes": ["Sites are numbered by element in the order of the structure's list, and are given only where an element's atoms differ by 0.05 e or more.", "A Bader charge is not an oxidation state: in a salt it's usually smaller, and in an alloy it also counts how the atoms share the space.", "Our own script averages the atoms' charges, and gives any maximum of the density on a bond between two like atoms of a non-metal or metalloid to those atoms.", "Electrons between the atoms, as in an electride, count as an atom's unless the density has a maximum there.", "The values leave out spin–orbit coupling."], "structure": {"cell": {"a": 7.82, "c": 3.798}, "sites": [["Zr", "3f", 0.4073, 0, 0], ["Zr", "3g", 0.7458, 0, 0.5], ["Ag", "1a", 0, 0, 0], ["Sb", "2d", "1/3", "2/3", 0.5]], "relaxed_in": "r²SCAN", "starting_structure": "a calculated one from the Alexandria database"}, "values": {"mean_charges_e": {"Zr": 0.98, "Ag": -2.11, "Sb": -1.87}, "charges_of_unlike_sites_e": {"Zr1": 0.92, "Zr2": 1.04}, "mean_basin_volumes_Å3": {"Zr": 18.7, "Ag": 26.2, "Sb": 31.4}}, "ground_state": {"method": "r²SCAN", "program": "our DFT code", "energy_above_hull_meV_per_atom": 36, "magnetic_order": "none"}, "run_times": {"this_property": ["Our DFT code, r²SCAN single point with Bader charges (9 atoms, 637 k-points): 34 s on 4 vCPUs (AMD EPYC)."]}}